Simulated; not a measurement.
{"formula": "ErB2C2", "space_group": "P4/mbm", "property": "Seebeck coefficient against doping and temperature", "of": {"carriers": "electrons"}, "method": {"name": "Boltzmann equation at a constant relaxation time, on r²SCAN's bands with spin–orbit coupling", "program": "VASP 6.6.1 and BoltzTraP2 26.3.1", "known_error": "In our tests on six undoped semimetals at 300 K, it had the wrong sign in four, and missed the measured coefficients by 9 to 177 μV/K. In later tests with our DFT code on ScAs and WSi₂, whose bands overlap by over 1 eV, it had the right signs, and missed their small coefficients by up to 7 μV/K. Our only test on a doped crystal whose bands overlap by over 0.1 eV in r²SCAN was Cu₃SbSe₄, which is really a semiconductor, and there it missed measured coefficients by up to 340 μV/K."}, "notes": ["The bands are VASP's, with its own PAW files, since our DFT code can't give spin–orbit coupling with the PAW files that we made to hold 4f in the core. So their gap without the coupling can differ from the ground state's.", "Each mass is that of one parabolic band with as many electrons and the same conductivity or Seebeck coefficient. Those are of the electrons alone, and count the undoped crystal's own among them.", "The values without an axis are for grains of all orientations side by side.", "While one sign of carrier conducts, the coefficient depends on how the relaxation time changes with energy, and not on its length. The second set of values has scattering in proportion to the density of states, which in doped crystals missed measurements by more, nearly always falling short, and sometimes had the wrong sign. Among undoped semimetals it had the measured sign in CoSi, NbP, NbAs, TaAs and ScAs, but on r²SCAN's bands not in Fe₂VAl.", "Doping only moves the Fermi level in the static crystal's bands, which is crude at 10²¹ per cm³. Phonon drag and polarons are left out, and whether the crystal can be so doped or so heated isn't calculated.", "The remaining notes are on the crystal's structure and ground state.", "Er is calculated as trivalent, with its 4f electrons held in the core, so their moment and levels are left out. Its PAW file is pslibrary's, regenerated with an added f projector that was set by agreement with VASP."], "caution": "Some of these results are doubtful; see the notes after them.", "structure": {"cell": {"a": 5.317, "c": 3.503}, "sites": [["Er", "2a", 0, 0, 0], ["B", "4h", 0.136, 0.636, 0.5], ["C", "4h", 0.3375, 0.8375, 0.5]], "relaxed_in": "r²SCAN", "starting_structure": "a measured one from the Crystallography Open Database"}, "values": {"net_doping_per_cm3": [1e+18, 1e+19, 1e+20, 1e+21], "seebeck_coefficient_microvolt_per_K": {"300 K": [-6, -6, -6, -4], "600 K": [-10, -10, -10, -9], "900 K": [-13, -13, -13, -12]}, "seebeck_coefficient_with_scattering_by_density_of_states_microvolt_per_K": {"300 K": [-6, -6, -5, -4], "600 K": [-4, -4, -5, -6], "900 K": [-2, -2, -3, -5]}, "seebeck_coefficient_by_axis_microvolt_per_K": {"a": {"300 K": [-2, -2, -2, -1], "600 K": [-3, -3, -3, -3], "900 K": [-5, -5, -5, -5]}, "c": {"300 K": [-14, -14, -13, -10], "600 K": [-24, -24, -24, -19], "900 K": [-30, -30, -30, -26]}}, "conductivity_over_relaxation_time_1e18_per_ohm_m_s": {"300 K": [580, 580, 580, 600], "600 K": [570, 570, 570, 590], "900 K": [570, 570, 570, 590]}, "conductivity_over_relaxation_time_by_axis_1e18_per_ohm_m_s": {"a": {"300 K": [580, 580, 580, 580], "600 K": [580, 580, 580, 580], "900 K": [570, 570, 580, 580]}, "c": {"300 K": [570, 570, 580, 630], "600 K": [560, 560, 570, 620], "900 K": [560, 560, 560, 610]}}, "undoped_seebeck_coefficient_microvolt_per_K": {"300 K": -6, "600 K": -10, "900 K": -13}, "undoped_seebeck_coefficient_with_scattering_by_density_of_states_microvolt_per_K": {"300 K": -6, "600 K": -4, "900 K": -2}, "undoped_seebeck_coefficient_by_axis_microvolt_per_K": {"a": {"300 K": -2, "600 K": -3, "900 K": -5}, "c": {"300 K": -14, "600 K": -24, "900 K": -30}}, "undoped_conductivity_over_relaxation_time_1e18_per_ohm_m_s": {"300 K": 580, "600 K": 570, "900 K": 570}, "undoped_conductivity_over_relaxation_time_by_axis_1e18_per_ohm_m_s": {"a": {"300 K": 580, "600 K": 580, "900 K": 570}, "c": {"300 K": 570, "600 K": 560, "900 K": 560}}, "undoped_carriers_of_each_sign_per_cm3": {"300 K": 3.5e+21, "600 K": 3.6e+21, "900 K": 3.6e+21}, "fermi_level_above_the_conduction_band_bottom_eV": {"300 K": [1.61, 1.61, 1.62, 1.67], "600 K": [1.61, 1.61, 1.61, 1.67], "900 K": [1.61, 1.61, 1.61, 1.67]}, "conductivity_mass_in_electron_masses": {"300 K": [0.31, 0.31, 0.31, 0.32], "600 K": [0.31, 0.31, 0.32, 0.33], "900 K": [0.32, 0.32, 0.32, 0.33]}, "seebeck_mass_in_electron_masses": {"300 K": [1.1, 1.1, 1.1, 0.98], "600 K": [1.0, 1.0, 1.0, 0.99], "900 K": [0.96, 0.96, 0.96, 0.96]}, "highest_power_factor_over_relaxation_time_1e10_W_per_m_K2_s": {"300 K": 1.9, "600 K": 5.9, "900 K": 10}, "doping_at_that_power_factor_per_cm3": {"300 K": 1e+17, "600 K": 1e+17, "900 K": 1e+17}, "seebeck_coefficient_at_that_power_factor_microvolt_per_K": {"300 K": -6, "600 K": -10, "900 K": -13}, "overlap_of_these_bands_eV": 2.47}, "ground_state": {"method": "r²SCAN", "program": "our DFT code", "energy_above_hull_meV_per_atom": 0, "magnetic_order_without_4f_moments": "none"}, "notes_on_the_results": {"notes": ["The undoped crystal's own electrons and holes change the coefficient by 10 μV/K or more up to 10²⁰ per cm³ at 300 K, up to 10²¹ at 600 K and up to 10²¹ at 900 K, and the second set's often at heavier doping and lower temperature too. Those values hang on the overlap, and on giving electrons and holes the same relaxation time. r²SCAN can close a real gap. In our DFT code and without spin–orbit coupling, HSE06 gives these bands no gap.", "The bands have an overlap of 2.47 eV, against an overlap of 2.42 eV without spin–orbit coupling. A narrow gap or an overlap can change much with the method, and these results with it. The 4f electrons of Er are held in the core. That leaves out their moments, which would scatter the carriers, and their levels, which may lie in the gap and trap them.", "Within 0.3 eV of their bottom, the conduction bands have minima at R (2 valleys). Valleys with a barrier of under 15 meV between them count as one.", "BoltzTraP2 interpolated the bands from 778 k-points that symmetry leaves distinct, and misses further points in and around the overlap by about 7 meV.", "If the real crystal has a gap, even HSE06 may leave it too narrow or closed, since the structure was relaxed without one, which can move the bonds that set it.", "The undoped values hang on the overlap, and the coefficient above all on the assumption that electrons and holes have the same relaxation time.", "The highest power factor is sought among the dopings of 10¹⁷ to 10²¹ per cm³ that give the coefficient the carriers' own sign, and leave the Fermi level within 0.5 eV of the overlap. At 300, 600 and 900 K it is still rising at one of those limits. At 300, 600 and 900 K its coefficient is under 100 μV/K in size, so the carriers' own conduction of heat would leave a poor thermoelectric."]}, "run_times": {"this_property": ["VASP, r²SCAN single point, 2 runs (10 atoms): 22 s (48 k-points, light settings) and 85 s (448 k-points) on 4 vCPUs (AMD EPYC).", "VASP, r²SCAN single point with band energies (10 atoms, 432 k-points, bands at 127 k-points): 3.4 min on 4 vCPUs (AMD EPYC).", "VASP, r²SCAN+SOC single point with band energies, 4 runs (10 atoms, 504 k-points): from 9.4 min (bands at 48 k-points) to 21 min (bands at 256 k-points) on 16 vCPUs (AMD EPYC), summing to 64 min.", "BoltzTraP2, band interpolation and Boltzmann transport (10 atoms, 16 bands, 778 irreducible k-points): 39 s on 4 vCPUs (AMD EPYC).", "BoltzTraP2, band interpolation and search for valleys (10 atoms, 16 bands, 778 irreducible k-points): 28 s on 4 vCPUs (AMD EPYC).", "Together these used 17 vCPU-hours."]}}